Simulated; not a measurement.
{"what": "Modifying a surface, as before an etch: O replaced by 2 Cl, on a rearranged form of bare monoclinic ZrO₂(001)", "coverage": "6 exchanges in the cell, which is 5.6 per nm², or 3/2 for each (1×1) cell of the unreconstructed face", "series": "The coverage changes, through 1, 3 and 6 in the cell.", "method": "Plane-wave PAW DFT in our DFT code, with a smooth cutoff centred on 570 eV, a Γ-centred 2×2 mesh, a dipole correction, and Gaussian smearing of 0.02 eV, extrapolated to zero. Slabs and gases were relaxed in r²SCAN+rVV10. RPBE, rev-vdW-DF2 and HSE06 are single points on the r²SCAN+rVV10 structures and lattice, and of those only rev-vdW-DF2 has dispersion. The cell keeps the untreated lattice, so a modified layer can be strained. Energies have no zero-point, thermal or spin–orbit terms, and none is a barrier. Each slab's energy had a search for lower electronic states, spin-polarised ones included (a lighter one in HSE06). Each gas is the lowest of a few shapes, in each functional's own lowest spin, which needn't be the measured ground state.", "starting_surface": "Zr₃₂O₆₄, over 107.3 Å². The slab was cut from the bulk crystal, with 4 trilayers, of which the lowest is held. Its back is bare and relaxed. All that, and any count in its name, describes the surface as it was first made. A further search with nothing added, on learned potentials and then in DFT, found a rearranged form, which is the start here. Its energy against the first, in eV a cell, is -0.31 in r²SCAN+rVV10, -0.10 in RPBE and -0.19 in rev-vdW-DF2. Back bonds broken: 2 Zr–O. New ones: 2 Zr–O. A real surface needn't have this form.", "search": "Basin hopping with short anneals, on the learned potentials PET-MAD-XS and PET-MAD-S (1.6), which have no spin, tried 13,513 structures, with the added atoms on the surface, in its bonds and beneath it. From the lowest, 200 more were tried on another learned potential. The lowest from a search that began on the surface as it was first made was a start and a candidate too. The lowest structures on like materials and with other added elements were also tried here, first on a learned potential. The surface's own atoms could move, but none was added or lost beyond the exchange, which fixes only the net composition. A structure didn't count if a molecule had come off, if two like added atoms had bonded, if one lay among the held atoms, or if it stood over 6 Å above the starting top. DFT calculated 20 of them and relaxed 13, with PET-MAD-S choosing the optimiser's steps. The lowest in this cell needn't be the real surface's form, nor one that it can reach.", "known_errors": "This surface's values haven't been checked against measurements. On elemental metals, r²SCAN+rVV10 overbound 14 measured adatoms by a mean 12% of their bonds (0.41 eV), and RPBE erred by 5%. Against nine measured enthalpies of reactions among main-group gases, the bare electronic energies were off by a mean 2% (0.16 eV) in r²SCAN+rVV10, 8% in RPBE, 5% in rev-vdW-DF2 and 2% in HSE06. Against four of tungsten's fluorides, which also lack spin–orbit coupling, r²SCAN+rVV10 overbound by a mean 7% (0.9 eV). Removal energies haven't been checked against measurements, and aren't etch rates. They can jump by several eV between coverages, with how well the hole heals. Of about 1,600 whose remaining atoms another calculation also reached, a fifth were over 10% lower with the rest in its lowest known form. RPBE's removal energies can be far below the others'. In one test each on Si, TiN and HfO₂, relaxing the slabs in RPBE at its own volume raised them by 1, 5 and 19% (up to 0.65 eV), which closed under a fifth of that difference. A second search, twice as hard and from another seed, ended over 0.05 eV a cell above or below the first in 3 of 78 plain overlayers, and in 33 of 76 rebuilt layers. Those 33 differed by a median 3% of the mean reaction energy (0.04 eV), and four by over 10%. On the same structures and one k-point, VASP differed from our DFT code by a mean 0.7% in both 173 reaction energies (0.01 eV) and 100 removal energies (0.03 eV). Lower structures can still have been missed. A rebuilt layer's shift of levels depends on the structure that its search ended in, which all the methods share. In 76 such layers a second search moved it by a mean 22% (0.24 eV) in r²SCAN+rVV10, and by up to 2 eV, with a change of sign. It moved 78 plain overlayers' shifts by a mean 4%, and seven of those by 0.05 to 0.5 eV.", "lowest_structure_in_r²SCAN+rVV10": "Back bonds broken in the cell, besides those of the atoms that were exchanged: 5. Added atoms that lie beneath a neighbour: 4. Atoms other than H, N, O, S and halogens that lie over 1.2 Å from the starting places that they best match: 3 Zr (up to 3.9 Å; 2 lifted by over 1.5 Å, and at most 2.8). New bonds among the surface's own atoms: 4 Zr–O.", "reaction_energies_eV (negative is downhill)": [{"reaction": "O(surface) + 2 HCl(g) → 2 Cl(surface) + H₂O(g)", "mean_from_the_starting_surface": {"r²SCAN+rVV10": -1.43, "RPBE": -0.69, "rev-vdW-DF2": -1.23, "HSE06": -1.15}, "methods_on_its_sign": "they agree", "mean_from_3_to_6_in_the_cell": {"r²SCAN+rVV10": -0.88, "RPBE": -0.33, "rev-vdW-DF2": -0.75, "HSE06": -0.69}}, {"reaction": "O(surface) + Cl₂(g) → 2 Cl(surface) + 1/2 O₂(g)", "mean_from_the_starting_surface": {"r²SCAN+rVV10": -0.86, "RPBE": -0.14, "rev-vdW-DF2": -0.53, "HSE06": -0.49}, "methods_on_its_sign": "they agree"}], "taking_off_an_atom": {"about": "The energy to take one atom of the surface into the gas, alone or with ligands from within 5 Å. PET-MAD-S ranked up to 12 unlike atoms that have enough within that reach, mostly with only their own and the nearest others, and DFT relaxed what the easiest of those left behind. That had no further search, so each value is an upper bound on its reaction's energy in this cell. A lone atom was taken from a modified site. Bonds and moves are net changes, since a like atom can drop into the hole. Only these products were tried.", "from_this_surface": [{"leaves_as": "ZrCl₄(g)", "its_unpaired_electrons_in_r²SCAN+rVV10": 0, "energy_eV": {"r²SCAN+rVV10": 2.99, "RPBE": 0.63, "rev-vdW-DF2": 2.58, "HSE06": 1.98}, "methods_on_the_sign": "they agree", "bonds_cut": {"Zr–O": 1, "Zr–Cl": 6}, "net_bonds_gained_by_the_rest": {"Zr–Cl": 1}, "its_ligands": "It had 4 of its 4 ligands, but by the net change it left 1 of those behind, and took 1 from other atoms.", "atoms_tried": 6, "largest_move_of_the_rest_Å": 1.87}]}, "the_modified_layer": {"about": "All in r²SCAN+rVV10, as means over each group. For the surface's own atoms, two numbers are the values before and after the modification. Bonds are judged by distance. A back bond joins two of the starting surface's atoms, other than H and terminal groups, and counts as broken once it's 25% longer or another atom has gone into it. ICOHP (more negative for a stronger covalent bond, and not a bond energy) and the bond order ICOBI come from our DFT code's own, still provisional projection, and compare only between bonds of the same elements. Bader's charges are left out where their basins are in doubt. Löwdin's depend on the projection, and show only trends.", "added_atoms": [{"atoms": "6 Cl, bonded to 2 Zr", "height_over_those_Å": 1.41, "Bader_charge_e": -0.65, "Löwdin_charge_e": -0.28, "Cl–Zr": {"length_Å": 2.594, "range_Å": [2.47, 2.69], "ICOHP_eV": -3.14, "ICOBI": 0.51}}, {"atoms": "4 Cl, bonded to 2 Zr, with at least one of those over 0.6 Å above it", "height_over_those_Å": -0.03, "Bader_charge_e": -0.67, "Löwdin_charge_e": -0.31, "Cl–Zr": {"length_Å": 2.615, "range_Å": [2.54, 2.71], "ICOHP_eV": -2.88, "ICOBI": 0.47}}, {"atoms": "2 Cl, bonded to 1 Zr", "height_over_those_Å": 1.76, "Bader_charge_e": -0.57, "Löwdin_charge_e": -0.23, "Cl–Zr": {"length_Å": 2.329, "ICOHP_eV": -5.62, "ICOBI": 1.11}}], "lowest_and_highest_added_atom_over_the_starting_top_Å": [-0.55, 3.26], "mean_distance_to_the_nearest_like_added_atom_Å": {"Cl": 3.23}, "the_surface's_atoms": [{"atoms": "2 Zr, bonded to 1 Cl of the added atoms", "rise_Å": -0.11, "Bader_charge_e": [2.6, 2.63], "change_of_Löwdin_charge_e": -0.01, "back_bonds_an_atom": {"before": 5.5, "kept": 5.0, "lost_in_the_exchange": 0.5}, "kept_back_bonds": {"to": "O", "length_Å": [2.12, 2.108], "ICOHP_eV": [-4.75, -4.65], "ICOBI": [0.644, 0.615]}}, {"atoms": "4 Zr, bonded to 2 Cl of the added atoms", "rise_Å": -0.29, "Bader_charge_e": [2.61, 2.62], "change_of_Löwdin_charge_e": -0.1, "back_bonds_an_atom": {"before": 5.5, "kept": 4.0, "lost_in_the_exchange": 1.5, "new": {"O": 0.8}}, "kept_back_bonds": {"to": "O", "length_Å": [2.154, 2.118], "ICOHP_eV": [-4.15, -4.41], "ICOBI": [0.552, 0.58]}}, {"atoms": "2 lifted Zr, bonded to 6 Cl of the added atoms", "rise_Å": 2.61, "Bader_charge_e": [2.61, 2.47], "change_of_Löwdin_charge_e": -0.29, "back_bonds_an_atom": {"before": 5.5, "kept": 0.5, "broken": 2.5, "lost_in_the_exchange": 2.5, "new": {"O": 0.5}}, "kept_back_bonds": {"to": "O", "length_Å": [2.022, 2.027], "ICOHP_eV": [-5.85, -5.26], "ICOBI": [0.827, 0.723]}}], "broken_back_bonds_in_the_cell": 5}, "levels_eV": {"about": "The edges are the highest filled and lowest empty levels on the mesh, from the vacuum over the top face. The whole slab's are often states of its untreated back, so the upper half's take only levels with a third or more of their weight above about the starting slab's middle, and can jump by 1 eV or more as a level crosses that share. They are a thin slab's, which may be surface states, and aren't the bulk's ionisation energy or electron affinity.", "edges": {"r²SCAN+rVV10": {"before": {"whole_slab": [-7.68, -3.7], "upper_half": [-8.02, -3.51]}, "after": {"whole_slab": [-8.05, -4.53], "upper_half": [-8.05, -4.48]}}, "HSE06": {"before": {"whole_slab": [-8.43, -3.37], "upper_half": [-8.76, -3.16]}, "after": {"whole_slab": [-8.69, -4.2], "upper_half": [-8.69, -4.15]}}}, "rise_of_the_vacuum_level_over_the_held_atoms'_potential": {"r²SCAN+rVV10": 0.84, "RPBE": 0.89, "rev-vdW-DF2": 0.75, "HSE06": 0.83}}, "other_structures": {"others_that_r²SCAN+rVV10_relaxed_to_within_0.01_to_0.2_eV_a_cell": 2, "some_with_other_sites_or_bonds (which needn't be the next lowest)": [{"r²SCAN+rVV10_energy_above_this_one_eV_a_cell": 2.97, "added_atoms": "10 Cl bonded to 2 Zr; 1 Cl bonded to 1 Zr; 1 Cl bonded to 3 Zr. Broken bonds of the surface's own: 0. New ones: 3."}]}, "structure": {"about": "Relaxed in r²SCAN+rVV10, in Cartesian Å, and without its 57 deepest atoms.", "cell": [[10.255, 0.0, 0.0], [0.0, 10.464, 0.0], [0.0, 0.0, 29.0]], "added": ["Cl 2.57 9.21 15.34", "Cl 8.34 3.65 15.16", "Cl 9.58 0.22 14.63", "Cl 1.48 2.33 14.61", "Cl 3.96 1.15 13.20", "Cl 0.28 8.32 12.80", "Cl 0.70 4.64 12.68", "Cl 7.42 1.05 12.65", "Cl 5.52 3.97 12.45", "Cl 3.34 6.54 12.44", "Cl 7.88 6.48 12.37", "Cl 0.48 1.29 11.53"], "others": ["Zr 1.66 10.40 13.55", "Zr 9.43 2.56 13.42", "O 2.52 9.59 11.90", "O 8.54 3.51 11.88", "O 5.69 9.20 11.59", "Zr 4.24 10.39 11.01", "Zr 1.87 7.93 10.79", "Zr 9.43 5.05 10.70", "Zr 7.02 2.62 10.69", "Zr 6.88 8.02 10.62", "Zr 4.33 5.08 10.59", "O 5.37 1.50 10.32", "O 0.33 6.67 10.31", "O 5.47 6.63 10.07", "O 3.40 8.91 9.71", "O 3.12 3.80 9.70", "O 8.34 9.04 9.69", "O 8.18 3.87 9.51", "O 2.96 6.38 9.43", "O 3.09 1.00 9.42", "O 8.20 6.38 9.39", "O 8.08 1.37 9.36", "O 5.72 3.91 9.33", "O 0.43 3.97 9.27", "O 0.91 8.90 9.19", "O 5.95 8.90 8.89", "Zr 4.33 2.34 8.55", "Zr 9.59 7.69 8.55", "Zr 4.40 7.61 8.38", "Zr 9.50 2.48 8.38", "Zr 1.99 4.89 8.23", "Zr 2.15 10.19 8.17", "Zr 7.33 10.23 8.16"]}, "run_times": ["r²SCAN+rVV10 relaxation of the starting surface in our DFT code, with other functionals' single points, 2 runs (96 atoms): 742 to 1,550 s each on 16 vCPUs (Intel Xeon).", "r²SCAN+rVV10 relaxations of a gas in our DFT code, with other functionals' single points, 5 runs (2 to 5 atoms): 93 to 800 s each on 8 vCPUs (AMD EPYC).", "r²SCAN+rVV10 relaxations with the treatment undone, in our DFT code (96 atoms): 337 s on 16 vCPUs (AMD EPYC).", "HSE06 single points in our DFT code, from r²SCAN+rVV10's states (96 atoms): 938 s on 32 vCPUs (Intel Xeon).", "basin hopping on the learned potentials PET-MAD-XS and PET-MAD-S (1.6), 3 runs (102 atoms): 2,304 to 2,927 s each on 16 vCPUs (AMD EPYC, Intel Xeon).", "random changes to structures, with no calculation: 9 s on 4 vCPUs (AMD EPYC).", "relaxations with a learned potential, and not DFT, 4 runs (102 atoms): 1 to 20 s each on one shared H100.", "r²SCAN+rVV10 relaxations of a coverage's candidates in our DFT code, with other functionals' single points (102 atoms): 2,897 s on 16 vCPUs (AMD EPYC).", "r²SCAN+rVV10 relaxations of the surfaces that products leave behind, in our DFT code, with other functionals' single points (97 atoms): 707 s on 16 vCPUs (Intel Xeon).", "HSE06 single points in our DFT code, from r²SCAN+rVV10's states (102 atoms): 67 s on one H100."]}